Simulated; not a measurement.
{"formula": "AmMgH4", "space_group": "Cmc2_1", "property": "magnetic ground state among collinear orders", "method": {"name": "r²SCAN", "program": "dft", "known_error": "On compounds of Ce, Yb and the actinides in our tests, it told rightly whether a magnet has a net moment or is an antiferromagnet in 29 of 41, and gave moments to 30 of 43 that have no magnetic order."}, "notes": ["The moments are spins alone, and a site's is that within a sphere whose radius is about 0.4 of its atom's shortest bond.", "The values with spin–orbit coupling rest on a further run, with no atom moved and the spins started along c. All the others leave it out.", "The polarisation is averaged over about 0.1 eV.", "Nearly all the compounds of Am from which the hull is built are copies of like elements' compounds, so a missing competing phase is likelier than usual.", "A partly filled 5f shell has several states in r²SCAN, and a calculation can end in one that is up to 0.1 eV per atom above the lowest, with another gap and another ranking of the magnetic orders. In our tests, r²SCAN's volumes for metals with moments on americium ran from 4 to 15% too large. In our tests against measurement, r²SCAN bound trivalent americium too weakly, by about 0.8 eV for each Am atom, and tetravalent by 0.4. So it can make americium divalent where it really isn't.", "The moments on americium are the spins alone, without the orbital moment. In trivalent americium, the usual kind, the orbital moment cancels the spin, so americium may really have no moment.", "r²SCAN can give a metal moments that are too large, or that the real one lacks, and can choose the wrong order."], "caution": "Some of these results are doubtful; see the notes after them.", "values": {"magnetic_order": "ferromagnetic", "kind_of_order_is_decided_in_this_method": true, "net_moment_μB_per_formula_unit": 7.0, "magnetisation_T": 1.2, "site_moments_μB": {"Am": 5.9}, "spin_polarisation_at_fermi_level_percent": 100, "whole_band_gap_of_the_insulating_spin_eV": 2.84, "with_spin_orbit": {"sizes_of_spin_moments_μB": {"Am": 5.7}, "net_spin_moment_μB_per_formula_unit": 6.85}, "without_it_on_the_same_k_points": {"sizes_of_spin_moments_μB": {"Am": 5.9}, "net_spin_moment_μB_per_formula_unit": 7.0}, "list_of_orders": [{"order": "parallel spins", "energy_meV_per_magnetic_atom": 0}, {"order": "spins opposed in none of the Am–Am pairs at 3.78 Å, none at 4.21 Å, all at 4.79 Å and all at 6.68 Å", "energy_meV_per_magnetic_atom": 10.7}, {"order": "spins opposed in none of the Am–Am pairs at 3.78 Å, half at 4.21 Å, half at 4.79 Å and none at 6.68 Å", "energy_meV_per_magnetic_atom": 13.1}, {"order": "spins opposed in none of the Am–Am pairs at 3.78 Å, half at 4.21 Å, half at 4.79 Å and all at 6.68 Å", "energy_meV_per_magnetic_atom": 14.8}, {"order": "spins opposed in all of the Am–Am pairs at 3.78 Å, half at 4.21 Å, half at 4.79 Å and half at 6.68 Å", "energy_meV_per_magnetic_atom": 27}]}, "structure": {"cell": {"a": 3.78, "b": 12.804, "c": 5.604}, "sites": [["Am", "4a", 0, 0.1518, 0], ["Mg", "4a", 0, 0.4184, 0.0538], ["H", "4a", 0, 0.0549, 0.6211], ["H", "4a", 0, 0.2965, 0.2528], ["H", "4a", 0, 0.3314, 0.7782], ["H", "4a", 0, 0.4501, 0.4143]], "relaxed_in": "r²SCAN", "starting_structure": "a guess, made by putting other elements into another crystal's structure, with its cell estimated from like compounds, by learned potentials and a fit to DFT's volumes"}, "ground_state": {"method": "r²SCAN", "program": "dft", "energy_above_hull_meV_per_atom": 4}, "notes_on_the_results": {"notes": ["By their coarse meshes of k-points, the list's energies can be several meV off.", "This is the lowest state found from ten collinear starts. The list's distances and energies, per Am, are from rougher runs with fewer k-points, on the structure relaxed from parallel spins. With the full k-points, and relaxed only where that promised a gain, the best other state lies 11.2 meV per Am higher. The list leaves out further states, from +18.1 up.", "It is a half-metal, with its gap in the minority spin. DFT can miss strong correlation in the 5f bands of americium, so the real states at the Fermi level may be quite different.", "Spin–orbit coupling takes the ground state's density of states at the Fermi level from 0.07 to 0.15 per eV per atom."]}}